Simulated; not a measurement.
{"molecule": "AlCl(OH2)", "what": "The cross section and rate for the ionisation of aquachloroaluminium by electrons, with its polarisability, in the gas", "formula": "H2AlClO", "ligands": {"OH2": "aqua"}, "about": "Each species is calculated as one molecule in vacuum, in its lowest form found. Molecules are chosen to fill series, and some have never been made.", "series": ["The ions of MCl(OH2), in the gas", "The ions of Al(OH2)X, in the gas", "The ions of AlClL (L neutral), in the gas", "The ions of AlClₙ(OH2), in the gas"], "method": {"structure": "The lowest form found of the neutral, a singlet, from starts that the learned potential OrbMol-v2 proposed. It was relaxed in ωB97X-D3(BJ), in PySCF.", "cross_section": "The binary-encounter-Bethe (BEB) model of Kim and Rudd (Phys. Rev. A 50, 3954), a formula with no fitted constant, on the binding and kinetic energies of Hartree–Fock orbitals from PySCF 2.15.1. Those are in def2-TZVP. The level with the largest share (95%) of the orbital that ωB97X-D3(BJ)'s ion lacks is moved to ωB97M-V's vertical ionisation energy, as is any that lies above that, and the others keep Hartree–Fock's energies, which are often too deep. The rates depend strongly on those levels, so they're rougher than the peak. It's the total over all the ions that a collision gives, but leaves out excitation followed by autoionisation. Orbitals of like energies are listed together. Atoms beyond Ne have that basis uncontracted, and SBKJC core potentials, after Huo and Kim (Chem. Phys. Lett. 319, 576). Ionisation from those cores is left out.", "on_G₀W₀'s_levels": "The same sum, on ωB97X-D3(BJ)'s orbitals in that basis, with their binding energies from PySCF's G₀W₀ (density-fitted, by analytic continuation), and with no level moved. Each estimates a band of the photoelectron spectrum, without spin–orbit coupling, though beyond about 20 eV a real band often breaks up into satellites. Levels that DFT puts deeper than 40 eV only keep DFT's energies, and are marked so. A level's make-up is Löwdin's, in the free atoms' orbitals.", "dipole_and_polarisability": "ωB97M-V without its VV10 term, in PySCF, with all electrons in x2c-TZVPPall and diffuse functions. The polarisability is the electronic part alone, from the dipole in small static fields."}, "checks_against_measurements": ["On 13 measured peak cross sections of main-group molecules (etchants, CO2 and halides of Si, Ga, Ge and Sn), BEB on Hartree–Fock's levels is off by a mean of 1.54 Å² (20.6%), and it misses the limits that were set beforehand (20% in values, 50% in their differences, and 85% of those with the right sign). Its mean signed error is -9.8%, and its largest is 3.71 Å². Its differences between related molecules are 38% off, and 10 of the 11 that are clearly not zero have the right sign. On those 13, BEB on G₀W₀'s levels is off by 22.7%, and misses the limits too. On 7 more (alcohols, oxides of nitrogen and C2H2), which are too few to judge, the two are off by 12.5% and 20.6%, or 16.1% and 19.5% with a rough value for SiMe4.", "The rates, and the cross sections away from the peak, aren't checked.", "On 240 measured photoelectron bands up to 20 eV, of 50 small closed-shell molecules with no metal (matched in order), G₀W₀ is off by a mean of 0.24 eV (1.6%) and at most 1.0 eV, which passes the limit of 3% that was set beforehand. On 58 measured first bands of closed shells, many with heavy atoms, G₀W₀ is off by a mean of 0.15 eV (1.3%) and at most 0.5 eV, which passes the limit of 3% that was set beforehand. Radicals' aren't checked.", "On 16 measured polarisabilities (of hydrides, halides, three metallocenes and OsO4), ωB97M-V is off by a mean of 0.31 Å³ (3.6%), which passes the limit of 6% that was set beforehand, as do its trends. It had no case like this one, so this counts as unchecked."], "vertical_ionisation_energy_eV": {"ωB97M-V": 8.44, "PBE0-D3(BJ)": 8.28, "r²SCAN-D4": 8.11, "B2GP-PLYP-D3(BJ)": 8.3, "CCSD(T)": 8.42}, "Hartree–Fock_orbitals_[binding_eV,kinetic_eV,electrons]": [[8.1, 11.1, 2, "moved to the ionisation energy"], [12.0, 22.6, 4], [13.9, 23.6, 2], [15.9, 57.2, 2], [18.0, 53.8, 2], [21.3, 48.8, 2], [28.5, 14.2, 2], [38.4, 71.6, 2], [561.2, 794.4, 2]], "BEB_cross_section_Å²": {"10 eV": 0.536, "12 eV": 1.18, "15 eV": 2.6, "20 eV": 4.7, "30 eV": 7.25, "50 eV": 8.94, "70 eV": 9.06, "100 eV": 8.52, "200 eV": 6.49, "500 eV": 3.7, "1000 eV": 2.22}, "its_peak": {"eV": 62, "Å²": 9.1}, "BEB_rate_coefficient_for_Maxwellian_electrons_m³_per_s": {"kT = 2 eV": {"value": 6.3e-16, "with_the_methods'_highest_and_lowest_ionisation_energies": [6.3e-16, 7.7e-16]}, "kT = 3 eV": {"value": 3.8e-15, "with_the_methods'_highest_and_lowest_ionisation_energies": [3.8e-15, 4.3e-15]}, "kT = 5 eV": {"value": 1.9e-14, "with_the_methods'_highest_and_lowest_ionisation_energies": [1.9e-14, 2.1e-14]}, "kT = 10 eV": {"value": 7.9e-14, "with_the_methods'_highest_and_lowest_ionisation_energies": [7.9e-14, 8.3e-14]}}, "on_G₀W₀'s_levels": {"G₀W₀_levels_[binding_eV,kinetic_eV,electrons,make-up]": [[8.4, 12.9, 2, "63% Al 3s"], [11.4, 22.0, 2, "94% Cl 3p"], [11.4, 24.5, 2, "93% Cl 3p"], [13.1, 30.8, 2, "61% Cl 3p, 24% O 2p"], [14.3, 50.5, 2, "75% O 2p"], [16.4, 52.5, 2, "76% O 2p"], [20.2, 49.8, 2, "69% O 2p, 28% H 1s"], [24.0, 14.3, 2, "87% Cl 3s"], [33.6, 72.0, 2, "70% O 2s, 24% H 1s"], [524.6, 793.8, 2, "100% O 1s", "DFT's"]], "BEB_cross_section_Å²": {"10 eV": 0.522, "12 eV": 1.28, "15 eV": 2.84, "20 eV": 5.13, "30 eV": 7.91, "50 eV": 9.73, "70 eV": 9.84, "100 eV": 9.25, "200 eV": 7.02, "500 eV": 4.0, "1000 eV": 2.39}, "its_peak": {"eV": 62, "Å²": 9.89}, "BEB_rate_coefficient_for_Maxwellian_electrons_m³_per_s": {"kT = 2 eV": 6.6e-16, "kT = 3 eV": 4e-15, "kT = 5 eV": 2e-14, "kT = 10 eV": 8.6e-14}, "agreement": "Its first level, at 8.41 eV, is within 1% of ωB97M-V's vertical ionisation energy. Its peak is 9% above that on Hartree–Fock's levels, and its rate at kT = 3 eV is 7% above theirs."}, "in_ωB97M-V": {"dipole_moment_D": 3.64, "mean_polarisability_Å³": 9.77}, "atoms_in_ωB97X-D3(BJ)_Å": "Al 0.000 0.000 0.000; Cl -0.504 0.410 2.101; O -0.420 2.331 -0.196; H 0.143 2.941 -0.684; H -0.471 2.632 0.721", "run_times": ["ωB97X-D3(BJ) relaxations of a neutral species, with its vibrations, and its single points in four functionals and with spin–orbit coupling, and its ions at that structure, its Hartree–Fock orbitals and its dipole in small fields, in PySCF (5 atoms): 148 s on 4 vCPUs (AMD EPYC).", "ωB97X-D3(BJ) single points of a neutral and its cation, with the neutral's Hartree–Fock orbitals and G0W0 levels, in PySCF (5 atoms): 33 s on 4 vCPUs (Intel Xeon)."]}